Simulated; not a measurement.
{"formula": "Mg8AgAu2", "space_group": "Immm", "property": "plasma frequency and Fermi velocity", "method": {"name": "r²SCAN", "program": "The DFT code and BoltzTraP2 26.3.1", "known_error": "In our tests on 28 metals, its plasma frequencies missed the measured ones by 13% in the median and were mostly too high, most of all in the magnets Fe and FeSn, at 1.7 and 2.6 times the measured."}, "notes": ["BoltzTraP2 interpolated the bands from 1151 irreducible k-points. The sums over the Fermi surface are at 300 K, without spin–orbit coupling. The plasma frequency is Drude's, unscreened. All electrons are taken to have one mean free path λ, which isn't calculated. Correlations that make electrons heavier are left out."], "values": {"plasma_frequency_eV": 5.9, "rms_fermi_velocity_1e5_m_per_s": 9.42, "resistivity_times_mean_free_path_1e-16_ohm_m2": 14.2, "lowest_plasma_frequency_eV": 5.31, "highest_plasma_frequency_eV": 6.56, "resistivity_times_mean_free_path_along_best_axis_1e-16_ohm_m2": 11.8, "resistivity_times_mean_free_path_along_worst_axis_1e-16_ohm_m2": 17.5}, "structure": {"cell": {"a": 4.504, "b": 7.418, "c": 12.915}, "sites": [["Mg", "4g", 0, 0.3049, 0], ["Mg", "4i", 0, 0, 0.1494], ["Mg", "8l", 0, 0.2198, 0.3407], ["Ag", "2b", 0, 0.5, 0.5], ["Au", "4j", 0.5, 0, 0.3108]], "relaxed_in": "r²SCAN", "starting_structure": "a calculated one from the Alexandria database"}, "ground_state": {"method": "r²SCAN", "program": "dft", "energy_above_hull_meV_per_atom": 39, "magnetic_order": "none"}, "notes_on_the_results": {"notes": ["The plasma frequency is 6.56 eV along a, 5.77 along c and 5.31 along b, with a root mean square of 5.90. On their own k-mesh, these sums have 0.29 states per eV and atom at the Fermi level.", "The resistivity times λ is 11.8 × 10⁻¹⁶ Ω m² along a, 14.4 along c and 17.5 along b, with a harmonic mean of 14.2."]}, "run_times": {"this_property": ["r²SCAN single point with band energies, 7 runs (11 atoms, 243 k-points): from 10 s (bands at 65 k-points) to 25 s (bands at 1,151 k-points) on 16 vCPUs (AMD EPYC), summing to 1.7 min.", "BoltzTraP2, band interpolation and Boltzmann transport, 4 runs (11 atoms, 6 bands): from 14 s (65 irreducible k-points) to 21 s (1,151 irreducible k-points) on 4 vCPUs (AMD EPYC), summing to 64 s.", "Together these used 31 vCPU-minutes."]}}